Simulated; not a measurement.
{"formula": "NaOsF6", "space_group": "Fm-3m", "property": "magnetic ground state among collinear orders", "method": {"name": "r²SCAN", "program": "dft", "known_error": "On insulators without a U in our tests, it told rightly whether a magnet has a net moment or is an antiferromagnet in 124 of 135, missed measured ordered moments by 0.4 μB on average, and gave an order to 9 of 22 that really have none. Its competing phases and elements may have used any of our builds. Put on one zero, their energies agreed within 0.13 meV per atom in nine of ten, but about one magnetic run in fifty ended in another state."}, "notes": ["The moments are spins alone, and a site's is that within a sphere whose radius is about 0.4 of its atom's shortest bond. That holds only a third to three quarters of a 4d or 5d ion's spin.", "The values with spin–orbit coupling rest on a further run, with no atom moved and the spins started along c. All the others leave it out.", "With spin–orbit coupling a gap in r²SCAN is usually too narrow, so it needn't be nearer the real one than the gap without.", "The magnetic orders were compared without spin–orbit coupling, which is strong on Os, and can change which is lowest."], "caution": "Some of these results are doubtful; see the notes after them.", "values": {"magnetic_order": "antiferromagnetic", "kind_of_order_is_decided_in_this_method": true, "net_moment_μB_per_formula_unit": 0.0, "site_moments_μB": {"Os": [1.41, -1.41], "F": [0.12, -0.12]}, "with_spin_orbit": {"sizes_of_spin_moments_μB": {"Os": 1.37}}, "without_it_on_the_same_k_points": {"sizes_of_spin_moments_μB": {"Os": 1.41}}, "list_of_orders": [{"order": "the ground state's order (spins opposed in 2/3 of the Os–Os pairs at 5.87 Å)", "energy_meV_per_magnetic_atom": -2.0}, {"order": "spins opposed in half of the Os–Os pairs at 5.87 Å", "energy_meV_per_magnetic_atom": -1.5}, {"order": "parallel spins", "energy_meV_per_magnetic_atom": 0}, {"order": "no moments", "energy_meV_per_magnetic_atom": 1623}]}, "structure": {"cell": {"a": 8.307}, "sites": [["Na", "4a", 0, 0, 0], ["Os", "4b", 0.5, 0.5, 0.5], ["F", "24e", 0.273, 0, 0]], "relaxed_in": "r²SCAN", "starting_structure": "a calculated one, made by putting other elements into a structure from the Materials Project or the Crystallography Open Database and relaxing it with the learned potential PET-OMat"}, "ground_state": {"method": "r²SCAN", "program": "dft", "energy_above_hull_meV_per_atom": 7}, "notes_on_the_results": {"notes": ["By their coarse meshes of k-points, the list's energies can be several meV off.", "The crystal lies 7 meV per atom above another structure of this formula, one built by analogy with a form of LiOsF₆, in space group R-3.", "Spins are opposed in 2/3 of the Os–Os pairs at 5.87 Å and in none at 8.31 Å. The spins form alternating (100) layers, 4.2 Å apart.", "This is the lowest state found from four collinear starts. The list's distances and energies, per Os, are from rougher runs with fewer k-points, on the structure relaxed from parallel spins. With the full k-points, and relaxed only where that promised a gain, this state lies 1.9 meV per Os below parallel spins. Relaxing this order promised next to no gain, so its structure is the one to which the parallel start relaxed. In the list, the state at +1623 is a metal.", "Without a U, the gap in r²SCAN of a compound with moments on an open d shell can be several times too narrow."]}}